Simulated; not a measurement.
{"formula": "Ba2Pd5As3", "space_group": "Ibam", "property": "electric field gradients and quadrupole couplings", "method": {"name": "r²SCAN", "program": "dft", "known_error": "In our tests on 74 crystals, 83 quadrupole couplings of various elements lay typically 10% from the measured ones, and within 25% four times in five, though small ones can be far off."}, "notes": ["The gradients are for atoms at rest. Vzz is the tensor's principal value of largest size. A coupling is the size of eQVzz/h, for the isotope's tabulated quadrupole moment Q (Stone, IAEA, INDC(NDS)-0833, 2021). A site's number counts its element's sites in the structure's order."], "caution": "Some of these results are doubtful; see the notes after them.", "structure": {"cell": {"a": 10.109, "b": 12.771, "c": 6.572}, "sites": [["Ba", "8j", 0.2462, 0.3708, 0], ["Pd", "4a", 0, 0, 0.25], ["Pd", "8g", 0, 0.2257, 0.25], ["Pd", "8j", 0.1171, 0.6157, 0], ["As", "4b", 0.5, 0, 0.25], ["As", "8j", 0.1279, 0.1205, 0]], "relaxed_in": "r²SCAN", "starting_structure": "a calculated one from the Alexandria database"}, "values": {"sites": {"Ba": {"Vzz_1e21_V_per_m2": -3.9, "asymmetry": 0.24, "isotope": "137Ba", "quadrupole_coupling_size_MHz": 22.3, "highest_NQR_line_MHz": 11.2}, "Pd1": {"Vzz_1e21_V_per_m2": null}, "Pd2": {"Vzz_1e21_V_per_m2": null}, "Pd3": {"Vzz_1e21_V_per_m2": null}, "As1": {"Vzz_1e21_V_per_m2": 8.27, "asymmetry": 0.91, "Vzz_axis": "along c", "isotope": "75As", "quadrupole_coupling_size_MHz": 62.2, "highest_NQR_line_MHz": 35.1}, "As2": {"Vzz_1e21_V_per_m2": -2.86, "asymmetry": 0.99, "isotope": "75As", "quadrupole_coupling_size_MHz": 21.5, "highest_NQR_line_MHz": 12.4}}}, "ground_state": {"method": "r²SCAN", "program": "dft", "energy_above_hull_meV_per_atom": 58, "magnetic_order": "none"}, "notes_on_the_results": {"notes": ["In 10²¹ V/m², Vzz comes out as −3.88 (asymmetry 0.99) at Pd1, +6.82 (asymmetry 0.22) at Pd2 and +2.78 (asymmetry 0.78) at Pd3. That isn't given as a value, since it's what is left of large parts that cancel, on which our codes have disagreed.", "By Löwdin's projections, As1's p orbital along the axis of Vzz holds 1.07 electrons, and the two across it 1.23 each on average; As2's p orbital along the axis of Vzz holds 1.23 electrons, and the two across it 1.20 each on average. These counts move charge from anions to cations, so they compare only between sites with like neighbours, and to about 0.03 electron. In our tests an imbalance of under 0.2 electron followed the gradient poorly.", "At Ba, a coarser mesh of k-points may change the gradient by up to a quarter, or by 0.04 × 10²¹ V/m² where it is small.", "Where the asymmetry is near 1, Vzz's sign and axis say little."]}, "run_times": {"this_property": ["r²SCAN single point with electric field gradients, 2 runs (20 atoms): 34 s (256 k-points) and 48 s (540 k-points) on 16 vCPUs (Intel Xeon).", "r²SCAN single point (20 atoms, 256 k-points): 66 s on 16 vCPUs (Intel Xeon).", "Together these used 39 vCPU-minutes."]}}